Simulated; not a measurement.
{"formula": "Ni14AlGe", "space_group": "P4/mmm", "property": "magnetic ground state among collinear orders", "method": {"name": "r²SCAN", "program": "dft", "known_error": "On metals of V to Ni other than oxides and halides in our tests, it told rightly whether a magnet has a net moment or is an antiferromagnet in 82 of 96, made strong magnets' net moments 14% too large on average, and gave moments to 13 of 22 that have no magnetic order. Its competing phases and elements may have used any of our builds. Put on one zero, their energies agreed within 0.13 meV per atom in nine of ten, but about one magnetic run in fifty ended in another state."}, "notes": ["The moments are spins alone, and a site's is that within a sphere whose radius is about 0.4 of its atom's shortest bond.", "A label such as Ni1 counts that element's sites, in the structure's order.", "Moments that are too large can reverse the polarisation's sign, as they do in iron.", "In our tests r²SCAN made most magnetic metals' net moments too large, a few by over half. A weak moment can be several times too large, and even a large one may not be real."], "caution": "Some of these results are doubtful; see the notes after them.", "values": {"magnetic_order": "ferromagnetic", "kind_of_order_is_decided_in_this_method": true, "net_moment_μB_per_formula_unit": 8.06, "magnetisation_T": 0.54, "site_moments_μB": {"Ni1": 0.89, "Ni2": 0.9, "Ni3": 0.37, "Ni4": 0.77, "Ni5": 0.6, "Al": -0.04}, "spin_polarisation_at_fermi_level_percent": -75, "list_of_orders": [{"order": "parallel spins", "energy_meV_per_magnetic_atom": 0}, {"order": "spins opposed in all of the Ni5–Ni5 pairs at 3.56 Å (0.6 to 0.9 μB on only 6/7 of the Ni)", "energy_meV_per_magnetic_atom": 6.3}, {"order": "no moments", "energy_meV_per_magnetic_atom": 60}]}, "structure": {"cell": {"a": 4.969, "c": 6.995}, "sites": [["Ni", "1a", 0, 0, 0], ["Ni", "1c", 0.5, 0.5, 0], ["Ni", "2e", 0, 0.5, 0.5], ["Ni", "2f", 0, 0.5, 0], ["Ni", "8r", 0.25, 0.25, 0.2452], ["Al", "1b", 0, 0, 0.5], ["Ge", "1d", 0.5, 0.5, 0.5]], "relaxed_in": "r²SCAN", "starting_structure": "a calculated one from the Alexandria database"}, "ground_state": {"method": "r²SCAN", "program": "dft", "energy_above_hull_meV_per_atom": 31}, "notes_on_the_results": {"notes": ["By their coarse meshes of k-points, the list's energies can be several meV off.", "The polarisation is averaged over about 0.1 eV, and is negative since it favours the minority spin.", "This is the lowest state found from 12 collinear starts. The list's distances and energies, per magnetic atom, are from rougher runs with fewer k-points, on the structure relaxed from parallel spins. With the two compared states relaxed and with the full k-points, the best other state lies 5.9 meV per magnetic atom higher. The atoms that count as magnetic here are 6/7 of the Ni."]}}